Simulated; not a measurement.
{"material": "amorphous Ti₇₀Zr₂₂Cu₈", "nominal_atomic_percent": {"Cu": 8.0, "Ti": 70.0, "Zr": 22.0}, "how_its_cells_were_made": "The learned potential PET-MAD-S 1.6 cooled 6 melts of about 100 atoms (starting temperature 1500 to 1700 K) at 12 to 120 K/ps, with its pressure corrected to DFT's, to 45% of their starting temperature, and then to 300 K in a few ps. VASP, in r²SCAN at one k-point, without spin, then relaxed each glass's atoms and volume at 0 K. So fast a quench leaves more disorder than a real glass has, and the composition may really crystallise or unmix.", "cell": "Number 1 of 6. One cell's values scatter about the glass's.", "atoms_in_the_cell": {"Cu": 8, "Ti": 70, "Zr": 22}, "structure": {"method": "A learned potential's quench, relaxed in r²SCAN by VASP.", "cubic_cell_side_angstrom": 12.212, "positions_angstrom": {"Cu": [[10.02, 9.79, 9.56], [6.71, 7.46, 6.97], [8.95, 0.99, 0.67], [1.53, 8.38, 8.07], [7.65, 3.16, 1.15], [2.66, 5.65, 7.94], [3.6, 10.1, 7.65], [2.5, 5.69, 2.23]], "Ti": [[2.87, 7.5, 10.04], [0.33, 4.33, 2.16], [6.15, 8.45, 2.37], [9.93, 3.65, 5.91], [6.32, 10.18, 7.68], [2.11, 1.0, 8.38], [10.86, 11.05, 11.64], [5.85, 10.59, 0.59], [7.8, 0.86, 3.04], [3.72, 9.97, 2.71], [2.64, 5.4, 5.23], [2.24, 1.56, 5.72], [5.68, 11.6, 3.28], [11.52, 2.49, 9.63], [2.58, 3.26, 3.59], [11.23, 9.26, 1.4], [3.63, 11.02, 5.24], [4.26, 1.85, 10.02], [1.43, 1.35, 10.98], [2.61, 3.98, 10.1], [7.83, 7.91, 9.22], [3.65, 9.38, 11.92], [6.61, 3.19, 9.49], [5.6, 3.94, 11.98], [3.09, 0.58, 3.3], [7.38, 7.13, 4.41], [0.13, 4.09, 4.86], [0.85, 1.58, 2.06], [0.08, 3.99, 11.65], [4.77, 4.74, 2.59], [1.88, 5.89, 11.99], [4.6, 0.44, 7.29], [9.23, 1.36, 5.25], [1.0, 10.96, 3.67], [1.24, 11.3, 6.68], [7.61, 5.62, 10.88], [1.06, 3.53, 7.43], [10.88, 4.69, 8.12], [10.7, 11.3, 5.56], [9.06, 3.13, 10.99], [9.56, 8.06, 11.64], [12.02, 1.35, 4.5], [6.89, 0.51, 8.68], [6.98, 12.04, 5.81], [11.64, 6.6, 0.89], [9.66, 6.47, 5.91], [6.88, 8.2, 11.84], [8.79, 9.04, 6.71], [11.9, 11.92, 9.19], [10.37, 5.62, 10.62], [9.04, 7.64, 2.19], [11.53, 9.52, 7.55], [5.34, 2.06, 2.04], [9.52, 5.03, 0.83], [9.29, 0.53, 10.25], [11.51, 1.36, 7.05], [4.06, 7.29, 3.75], [4.94, 11.39, 10.02], [9.06, 11.49, 7.77], [0.56, 6.68, 3.66], [6.99, 5.87, 1.68], [11.21, 1.63, 0.02], [0.64, 5.91, 9.53], [6.86, 2.61, 6.68], [10.44, 7.3, 8.57], [9.05, 2.27, 8.15], [10.33, 5.49, 3.45], [5.12, 8.69, 9.71], [7.62, 10.49, 10.23], [5.66, 9.27, 5.04]], "Zr": [[3.76, 0.04, 0.48], [10.12, 2.74, 2.64], [4.02, 3.37, 7.43], [4.14, 7.6, 6.99], [0.18, 8.56, 10.92], [10.71, 11.9, 2.56], [5.51, 5.21, 5.52], [7.74, 3.96, 3.94], [2.96, 3.07, 0.68], [1.8, 8.32, 1.6], [7.96, 5.17, 7.83], [4.58, 6.73, 0.4], [10.89, 8.78, 4.45], [8.46, 10.5, 0.91], [6.56, 1.05, 11.71], [5.11, 2.11, 4.72], [5.22, 5.72, 9.34], [2.17, 10.63, 9.8], [8.25, 10.15, 4.08], [0.31, 6.46, 6.52], [1.11, 11.2, 0.67], [1.89, 8.74, 5.2]]}}, "density": {"method": "The volume that VASP's r²SCAN gave after the learned potential's quench.", "known_error": "Against 31 measured amorphous metals it was 3% high on average, and its root-mean-square error in a change was 9%.", "g_per_cm3": 5.35}, "resistivity": {"method": "Calculated by the Kubo–Greenwood formula, in r²SCAN without spin, by our plane-wave PAW DFT code, at 500 eV on a shifted 3×3×3 mesh. The formula's delta function is broadened to a half-width of 0.1 eV at 1/e of its height. The conductivity is averaged over the axes. The structure is VASP's relaxed one, with no thermal motion, so the temperature enters only by the Fermi function. Spin–orbit coupling, localisation beyond the cell, and a real sample's impurities, voids and surfaces are left out.", "known_error": "It narrowly missed our bar on 93 measured amorphous metals with under 40% of Mn, Fe and Co. It was about 10% low on average, and the root-mean-square error of the logarithm was 26% (32% among films), against 53% for one constant. By a split made afterwards, the 71 that are based on transition metals give 21% against 28%, with 83% of clearly different pairs in the right order, where our bar is 85%. All ten that measure over 300 µΩ cm came out at 0.4 to 0.7 of that. Only one of the 93 held nitrogen, and none was a boride or phosphide of an early transition metal.", "at_300_k_microohm_cm": 186.0, "at_other_broadenings_microohm_cm": {"0.05 eV": 189.0, "0.2 eV": 180.0, "0.4 eV": 167.0}, "notes_on_the_results": {"cautions": ["Among the checked alloys that were calculated at 100 to 200 µΩ cm, one constant did as well as this method (22%), so a small difference from another such alloy may not be real."]}}, "density_of_states": {"method": "Our sums over the same levels, in r²SCAN without spin, by our plane-wave PAW DFT code, each broadened by exp(−x²/s²) with s = 0.15 eV, and counting both spins.", "known_error": "It wasn't checked against measurements. A measured Sommerfeld coefficient is larger than the bare one, by the electrons' coupling to vibrations and spins.", "at_the_fermi_level_per_ev_and_atom": 1.2}, "run_times": ["r²SCAN ground state and Kubo–Greenwood sums in our DFT code (100 atoms): 383 s on 16 vCPUs (AMD EPYC)."]}